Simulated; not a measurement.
{"formula": "NaMgAlCl6", "space_group": "P-31c", "property": "spin–orbit splittings at the band edges", "method": {"name": "r²SCAN with spin–orbit coupling", "program": "dft", "known_error": "In our tests on 11 semiconductors with no atom heavier than tellurium, r²SCAN's split-off energies were typically 5% under the measured ones (in Carrier and Wei, arXiv:cond-mat/0403409), while its gaps are usually too narrow, and its spin splittings have had only one test against measurement (Sakano et al., arXiv:1205.3005)."}, "notes": ["The bands, and so the gap, were made self-consistent with spin–orbit coupling, with no atom moved.", "The crystal has an inversion, which with time reversal keeps every level twofold, so no band's spins are split.", "The remaining notes are on the crystal's structure and ground state.", "The gap of a halide in r²SCAN is typically 25 to 35% too narrow, by our tests."], "structure": {"cell": {"a": 6.25, "c": 12.166}, "sites": [["Na", "2b", 0, 0, 0], ["Mg", "2c", "1/3", "2/3", 0.25], ["Al", "2d", "2/3", "1/3", 0.25], ["Cl", "12i", 0.0192, 0.3716, 0.639]], "relaxed_in": "r²SCAN", "starting_structure": "a calculated one from the Alexandria database"}, "values": {"r²SCAN_gap_without_the_coupling_eV": 5.81, "r²SCAN_gap_with_the_coupling_eV": 5.81, "valence_top_at": "M", "conduction_bottom_at": "Γ", "valence_spin_splitting_meV": 0, "valence_spin_splitting_coefficient_α_eV_Å": 0, "conduction_spin_splitting_meV": 0, "conduction_spin_splitting_coefficient_α_eV_Å": 0}, "ground_state": {"method": "r²SCAN", "program": "dft", "energy_above_hull_meV_per_atom": 25, "magnetic_order": "none"}, "notes_on_the_results": {"notes": ["Without the coupling, neither edge is a threefold level that lies clear of the other bands, so no split-off energy is given."]}, "run_times": {"this_property": ["r²SCAN+SOC single point with band energies (18 atoms, 32 k-points, with a search for the band edges over many further k-points): 13 s on 16 vCPUs (Intel Xeon)."]}}